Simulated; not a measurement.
{"formula": "CdIn4P4Se", "space_group": "R3m", "property": "dielectric response", "method": {"name": "r²SCAN perturbation theory for the field, and r²SCAN+rVV10 finite displacements for the vibrations, at 0 K", "program": "dft", "known_error": "In our tests against measurements, in r²SCAN, electronic permittivities of main-group and closed-shell compounds were typically 4% too high (65 crystals), and static ones under 20 were 4% off (85, mostly measured at room temperature)."}, "notes": ["In our tests on crystals that have gaps under 1.5 eV and no Pb or Bi, the electronic permittivity was up to 40% off.", "The indices and the reflectance, at normal incidence, hold well below the gap and above the vibrations, and the polarisability is by Clausius and Mossotti's relation. A single permittivity is a mean over directions, and the single index and the reflectance follow from the mean electronic permittivity. The principal indices are listed lowest first, and the birefringence is their spread.", "Tensors have x along a and y in the plane of a and b, and a Born tensor is that of the atom at its site's listed position, with a row for each direction of the field. An element's sites are numbered in the structure's order.", "The listed frequencies are harmonic, at Γ and transverse, with each degenerate set given once. Stability away from Γ wasn't calculated.", "The static permittivity is for a cell that keeps its shape, so it leaves out any part from a piezoelectric strain."], "caution": "Some of these results are doubtful; see the notes after them.", "structure": {"cell": {"a": 4.178, "c": 51.618}, "sites": [["Cd", "3a", 0, 0, 0], ["In", "3a", 0, 0, 0.1957], ["In", "3a", 0, 0, 0.3977], ["In", "3a", 0, 0, 0.5945], ["In", "3a", 0, 0, 0.7967], ["P", "3a", 0, 0, 0.0484], ["P", "3a", 0, 0, 0.2455], ["P", "3a", 0, 0, 0.4475], ["P", "3a", 0, 0, 0.8464], ["Se", "3a", 0, 0, 0.645]], "relaxed_in": "r²SCAN+rVV10", "starting_structure": "a calculated one, made by putting other elements into a structure from the Materials Project or the Crystallography Open Database and relaxing it with the learned potential PET-OMat"}, "values": {"static_permittivity": 12.2, "electronic_permittivity": 9.11, "ionic_permittivity": 3.04, "refractive_index": 3.02, "principal_refractive_indices": [3.017, 3.018, 3.018], "birefringence": 0.001, "reflectance_below_the_gap": 0.252, "electronic_polarisability_Å3_per_formula_unit": 45.3, "static_permittivity_tensor": [[12.1, 0, 0], [0, 12.1, 0], [0, 0, 12.2]], "electronic_permittivity_tensor": [[9.11, 0, 0], [0, 9.11, 0], [0, 0, 9.1]], "born_charges_e": [{"site": "Cd", "mean": 2.18, "tensor": [[2.03, 0, 0], [0, 2.03, 0], [0, 0, 2.46]]}, {"site": "In1", "mean": 2.52, "tensor": [[2.56, 0, 0], [0, 2.56, 0], [0, 0, 2.43]]}, {"site": "In2", "mean": 2.53, "tensor": [[2.58, 0, 0], [0, 2.58, 0], [0, 0, 2.44]]}, {"site": "In3", "mean": 2.74, "tensor": [[2.67, 0, 0], [0, 2.67, 0], [0, 0, 2.9]]}, {"site": "In4", "mean": 2.53, "tensor": [[2.57, 0, 0], [0, 2.57, 0], [0, 0, 2.46]]}, {"site": "P1", "mean": -2.45, "tensor": [[-2.6, 0, 0], [0, -2.6, 0], [0, 0, -2.16]]}, {"site": "P2", "mean": -2.55, "tensor": [[-2.61, 0, 0], [0, -2.61, 0], [0, 0, -2.43]]}, {"site": "P3", "mean": -2.52, "tensor": [[-2.56, 0, 0], [0, -2.56, 0], [0, 0, -2.44]]}, {"site": "P4", "mean": -2.52, "tensor": [[-2.56, 0, 0], [0, -2.56, 0], [0, 0, -2.45]]}, {"site": "Se", "mean": -2.46, "tensor": [[-2.08, 0, 0], [0, -2.08, 0], [0, 0, -3.21]]}], "infrared_active_frequencies_cm-1": [32, 36, 46, 52, 90, 92, 147, 152, 160, 217, 301, 302, 305, 308, 311, 326, 328, 331], "permittivity_that_each_adds": [0.0, 0.01, 0.0, 0.0, 0.02, 0.0, 0.02, 0.0, 0.49, 0.46, 0.95, 0.54, 0.38, 0.03, 0.13, 0.0, 0.0, 0.0], "other_optical_frequencies_cm-1": [], "highest_polar_longitudinal_frequency_cm-1": 339}, "ground_state": {"method": "r²SCAN+rVV10", "program": "dft", "energy_above_hull_meV_per_atom": 11, "magnetic_order": "none"}, "notes_on_the_results": {"notes": ["The least direct gap is only 0.89 eV in r²SCAN, whose gaps are usually too narrow, so the electronic permittivity and the figures that follow from it may be too large. In our tests r²SCAN's ε∞ was 7% above measurement in GaAs, but 29% in Cu₂O, whose band edge has d states.", "Of the 3.04 that the ions add to the mean permittivity, 0.95 comes from the vibration at 301 cm⁻¹ (kinetic energy 79% P and 20% In), 0.54 from that at 302 cm⁻¹ (81% P and 16% In) and 0.49 from that at 160 cm⁻¹ (64% Se and 36% Cd). The polar vibrations' mean frequency, weighted by what each adds and taken over inverse squares, is 241 cm⁻¹. That leaves out those under 160 cm⁻¹, which together add only 0.05.", "The lowest optical vibration's kinetic energy is 46% Cd, 24% In and 24% Se, and the highest one's 85% P.", "The remaining notes are on the crystal's structure and ground state.", "At its size, the gap in r²SCAN+rVV10 is typically 20 to 40% too narrow, by our tests, and can be under half the real one."]}, "run_times": {"this_property": ["r²SCAN+rVV10 finite-difference Γ-point phonons with their ground state (10 atoms, 121 k-points): 78 s on 16 vCPUs (AMD EPYC).", "r²SCAN DFPT permittivity and Born charges with their ground state (10 atoms, 121 k-points, 484-point k-mesh for the density and further k-points of its own for the field's response): 80 s on 16 vCPUs (AMD EPYC).", "Together these used 42 vCPU-minutes."]}}